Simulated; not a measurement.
{"material": "amorphous Al₈₀Si₁₄Zr₆ oxide", "nominal_atomic_percent": {"Al": 30.77, "O": 61.54, "Si": 5.38, "Zr": 2.31}, "how_its_cells_were_made": "The learned potential PET-MAD-S 1.6 cooled 6 melts of about 98 atoms (starting temperature 3200 to 3300 K) at 70 to 73 K/ps, with its pressure corrected to DFT's, to 45% of their starting temperature, and then to 300 K in a few ps. VASP, in r²SCAN+rVV10 without spin, then relaxed each glass's atoms and volume at 0 K. Springs kept the hot anions from pairing. So fast a quench leaves more disorder than a real glass has, and the composition may really crystallise or unmix.", "cells": 6, "density": {"method": "The volume that VASP's r²SCAN+rVV10 gave after the learned potential's quench.", "known_error": "It was 4% from the measured density (root mean square) in 45 oxide glasses and dense films.", "g_per_cm3": 3.25}, "thermal_conductivity": {"method": "Calculated by the harmonic theory of Allen and Feldman, in r²SCAN+rVV10 without spin, by our plane-wave PAW DFT code. That relaxed each cell's atoms again at its volume, to 0.003 eV/Å, and found its force constants by perturbation theory, at 500 eV and Γ. They were interpolated to 4×4×4 wavevectors, with the long-ranged forces of the Born charges. A mode's diffusivity sums its couplings to the others by the heat flux, and we gave that sum's delta function a Gaussian's standard deviation of 1.5 to 1.6 meV, which is four spacings of the lower half of the modes. The modes have Bose–Einstein statistics, and the structure is frozen at every temperature. Anharmonicity, the long free paths of sound waves, any electrons' heat and a film's interfaces are left out.", "known_error": "It usually reads low, and it failed its check on films. For about 55 bulk oxide glasses at room temperature, it gave a median 0.8 of the measured value, and 0.65 to 1.1 for eight in ten. About a quarter of those were measured as diffusivities, which we multiplied by our own heat capacities. For 19 oxide and nitride films the median was 0.8 too, but that range was 0.5 to 1.6, and it predicted the changes between one laboratory's films no better than assuming none. In–Zn and In–Ga–Zn oxides read 0.45 to 0.75, and no oxide of Hf or Zr could be checked. Other temperatures are nearly unchecked, and the cold values can be much lower still, as Si₃N₄'s was at 100 K.", "numerical_tests": "In tests on three to fourteen oxide cells each, other k-points, a higher cutoff or HSE06 moved the value at 300 K by under 2%. Twice the atoms moved Al₂O₃'s by 2%, and SiO₂'s by −1 ± 8%. VASP's force constants, with our own sum, agreed within 3% in two cells.", "cautions": ["Some of these results are doubtful; see the notes after them."], "at_300_k_w_per_m_k": 1.33, "its_standard_error_over_the_cells": 0.04, "by_cell_at_300_k_w_per_m_k": {"1": 1.45, "2": 1.27, "3": 1.26, "4": 1.27, "5": 1.27, "6": 1.47}, "thermal_diffusivity_at_300_k_mm2_per_s": 0.556, "by_temperature_w_per_m_k": {"100 K": 0.51, "150 K": 0.806, "200 K": 1.04, "250 K": 1.21, "300 K": 1.33, "400 K": 1.49, "500 K": 1.59, "600 K": 1.65}, "notes_on_the_results": {"cautions": ["In cells 1, 4 and 6, halving or doubling the Gaussian changes the value at 100 K by 10 to 12%."]}}, "minimum_thermal_conductivity": {"method": "Cahill and Pohl's formula, for comparison, with the speeds of sound from Voigt's averages of VASP's r²SCAN+rVV10 elastic constants. For those a learned potential proposed how the ions follow a strain.", "known_error": "For about 75 oxides and nitrides, the value at 300 K was a median 1.0 times the measured one, and 0.7 to 1.6 for eight in ten. Such cells' Young's moduli average about a fifth under the measured ones, so the speeds are probably a tenth low.", "longitudinal_and_transverse_speeds_km_per_s": [7.67, 4.12], "at_300_k_w_per_m_k": 1.4, "at_high_temperature_w_per_m_k": 1.8}, "thermodynamics": {"method": "Our harmonic sums over the same r²SCAN+rVV10 modes of our DFT code, at constant volume.", "known_error": "They weren't checked against measurements. They leave out anharmonicity, expansion, the glass transition and the configurational entropy.", "heat_capacity_j_per_g_k": {"100 K": 0.217, "150 K": 0.38, "200 K": 0.523, "250 K": 0.642, "300 K": 0.736, "400 K": 0.868, "500 K": 0.95, "600 K": 1.0}, "vibrational_entropy_at_300_k_j_per_k_and_mole_of_atoms": 13.4, "zero_point_energy_mev_per_atom": 91.9}, "vibrations": {"method": "Our sums over the same harmonic r²SCAN+rVV10 modes and Allen–Feldman diffusivities of our DFT code, with the cells pooled. A participation ratio is 1 where all atoms share a mode's energy equally.", "known_error": "They weren't checked against measurements. In four cells of various glasses, VASP's wavenumbers agreed within about 5 cm⁻¹ (root mean square). So small a cell describes the lowest band poorly, and overstates a localised mode's participation ratio.", "columns": ["per cent of the modes", "their mean diffusivity in mm²/s", "per cent of the conductivity at 300 K", "their mean participation ratio at Γ", "per cent of the infrared intensity at Γ, by the Born charges of every cell"], "by_wavenumber_per_cm": {"0 to 100": [2.7, 1.247, 9.3, 0.25, 0.4], "100 to 200": [10.9, 0.694, 20.4, 0.43, 1.9], "200 to 300": [14.3, 0.63, 22.4, 0.49, 4.6], "300 to 400": [14.4, 0.569, 18.3, 0.48, 8.6], "400 to 500": [12.5, 0.516, 12.5, 0.48, 12.7], "500 to 600": [11.3, 0.43, 7.9, 0.43, 14.5], "600 to 700": [10.4, 0.329, 4.6, 0.36, 18.3], "700 to 800": [8.9, 0.273, 2.6, 0.29, 15.8], "800 to 900": [6.9, 0.253, 1.4, 0.2, 9.6], "900 to 1000": [4.2, 0.185, 0.5, 0.12, 5.5], "1000 to 1100": [2.0, 0.125, 0.1, 0.06, 3.7], "1100 to 1200": [1.3, 0.088, 0.0, 0.04, 3.7], "1200 to 1300": [0.3, 0.105, 0.0, 0.02, 0.7]}}, "dielectric_response": {"method": "Perturbation theory in r²SCAN+rVV10 by our DFT code, on a shifted 2×2×2 mesh, with the ions' part from the harmonic modes at Γ. One soft mode can dominate that part in a cell, so these are medians over every cell.", "known_error": "These weren't themselves checked against measurements. In 356 oxide cells both constants were a median 2% above those of a method in VASP, whose static constant erred by about 25% against measured oxides. That one was 1.6 to 1.8 times too high for five of nine films with much La or Zr, and only 0.4 to 0.6 of the four highest measured constants, those of Nb₂O₅, SrTa₂O₆, LaLuO₃ and a bismuth borate.", "electronic_dielectric_constant": 2.85, "static_dielectric_constant": 9.09, "mean_born_charges_e": {"Al": 2.8, "O": -1.85, "Si": 3.2, "Zr": 4.39}}, "run_times": ["r²SCAN+rVV10 relaxation, perturbation theory with a field and Allen–Feldman sums in our DFT code, 6 runs (96 to 99 atoms): 307 to 392 s each on 16 vCPUs (AMD EPYC)."]}